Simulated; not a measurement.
{"material": "amorphous Ga₄₃Ge₃₀Zn₂₇ oxide", "nominal_atomic_percent": {"Ga": 17.1, "Ge": 11.93, "O": 60.24, "Zn": 10.74}, "how_its_cells_were_made": "The learned potential PET-MAD-S 1.6 cooled 6 melts of about 101 atoms (starting temperature 3200 to 3500 K) at 71 to 77 K/ps, with its pressure corrected to DFT's, to 45% of their starting temperature, and then to 300 K in a few ps. VASP, in r²SCAN+rVV10 without spin, then relaxed each glass's atoms and volume at 0 K. Springs kept the hot anions from pairing. So fast a quench leaves more disorder than a real glass has, and the composition may really crystallise or unmix.", "cell": "Number 6 of 6. One cell's values scatter about the glass's.", "atoms_in_the_cell": {"Ga": 18, "Ge": 12, "O": 62, "Zn": 11}, "structure": {"method": "A learned potential's quench, last relaxed in r²SCAN+rVV10 by our DFT code.", "cubic_cell_side_angstrom": 10.767, "positions_angstrom": {"Ga": [[6.36, 6.96, 5.19], [8.42, 0.41, 8.27], [3.66, 6.53, 8.9], [0.88, 0.62, 9.08], [10.44, 3.82, 6.02], [5.18, 1.66, 4.28], [4.75, 4.24, 6.42], [4.17, 0.89, 9.91], [10.37, 10.71, 3.52], [0.32, 0.54, 6.14], [2.29, 3.25, 5.21], [5.94, 5.51, 0.31], [0.36, 2.32, 1.47], [5.65, 1.25, 1.38], [3.92, 3.52, 1.78], [5.4, 0.97, 7.12], [3.22, 6.44, 5.7], [2.71, 0.48, 3.45]], "Ge": [[1.42, 10.16, 0.76], [9.95, 2.88, 9.27], [3.03, 9.46, 7.78], [8.52, 8.08, 7.62], [9.99, 7.9, 2.31], [4.63, 9.22, 4.99], [2.04, 4.03, 8.25], [8.1, 2.15, 2.8], [1.04, 4.95, 2.78], [7.05, 7.51, 2.2], [6.71, 3.04, 9.25], [10.67, 7.3, 5.53]], "O": [[4.53, 7.2, 4.56], [10.76, 9.59, 2.02], [6.23, 5.06, 5.44], [3.2, 3.29, 7.15], [0.83, 2.34, 6.01], [9.63, 5.93, 5.74], [3.31, 9.42, 3.84], [8.69, 6.75, 8.75], [2.06, 6.44, 2.73], [7.15, 0.32, 7.01], [9.5, 10.74, 5.15], [4.76, 5.2, 1.69], [7.13, 1.35, 4.07], [9.75, 4.47, 9.98], [1.18, 0.04, 4.47], [6.61, 4.2, 7.91], [10.6, 8.31, 4.04], [3.49, 4.71, 5.0], [0.86, 4.36, 4.45], [2.72, 5.05, 9.48], [5.28, 2.99, 2.95], [10.46, 1.72, 10.59], [4.35, 2.32, 0.46], [10.13, 6.14, 2.85], [1.07, 2.69, 8.87], [10.16, 0.82, 7.89], [10.62, 4.06, 1.73], [5.29, 10.61, 0.16], [8.92, 3.43, 5.03], [3.85, 8.62, 6.48], [6.39, 8.91, 4.74], [6.7, 3.91, 10.7], [1.59, 10.45, 7.46], [1.64, 7.33, 5.55], [7.21, 6.43, 3.61], [8.43, 9.39, 8.84], [7.43, 1.42, 1.36], [5.39, 7.94, 1.96], [0.31, 9.89, 10.16], [1.56, 0.86, 1.88], [5.37, 6.49, 9.66], [2.53, 9.0, 1.41], [7.94, 3.91, 2.63], [4.2, 10.72, 8.21], [8.17, 2.0, 9.26], [10.09, 7.31, 0.63], [0.89, 4.99, 7.29], [9.43, 3.55, 7.63], [4.22, 5.97, 7.2], [4.89, 0.16, 5.48], [5.6, 2.56, 6.02], [4.6, 0.46, 2.73], [7.02, 7.48, 6.9], [2.18, 3.64, 2.18], [10.01, 8.42, 6.76], [7.47, 6.37, 0.92], [9.81, 1.57, 2.74], [8.34, 8.64, 2.41], [5.44, 1.92, 8.82], [2.39, 0.38, 10.18], [3.25, 1.96, 4.38], [2.82, 8.16, 8.91]], "Zn": [[9.3, 5.35, 0.87], [1.81, 8.28, 3.47], [7.47, 3.5, 6.21], [9.99, 5.43, 8.28], [8.92, 5.06, 3.95], [9.65, 8.62, 10.18], [4.4, 9.53, 1.47], [7.57, 10.52, 5.14], [6.24, 4.56, 3.46], [6.72, 6.1, 8.31], [3.98, 6.67, 2.67]]}}, "density": {"method": "The volume that VASP's r²SCAN+rVV10 gave after the learned potential's quench.", "known_error": "It was 4% from the measured density (root mean square) in 45 oxide glasses and dense films.", "g_per_cm3": 5.11}, "thermal_conductivity": {"method": "Calculated by the harmonic theory of Allen and Feldman, in r²SCAN+rVV10 without spin, by our plane-wave PAW DFT code. That relaxed the cell's atoms again at its volume, to 0.003 eV/Å, and found its force constants by perturbation theory, at 500 eV and Γ. They were interpolated to 4×4×4 wavevectors, with the long-ranged forces of the Born charges. A mode's diffusivity sums its couplings to the others by the heat flux, and we gave that sum's delta function a Gaussian's standard deviation of 1.1 meV, which is four spacings of the lower half of the modes. The modes have Bose–Einstein statistics, and the structure is frozen at every temperature. Anharmonicity, the long free paths of sound waves, any electrons' heat and a film's interfaces are left out.", "known_error": "It usually reads low, and it failed its check on films. For about 55 bulk oxide glasses at room temperature, it gave a median 0.8 of the measured value, and 0.65 to 1.1 for eight in ten. About a quarter of those were measured as diffusivities, which we multiplied by our own heat capacities. For 19 oxide and nitride films the median was 0.8 too, but that range was 0.5 to 1.6, and it predicted the changes between one laboratory's films no better than assuming none. In–Zn and In–Ga–Zn oxides read 0.45 to 0.75, and no oxide of Hf or Zr could be checked. Other temperatures are nearly unchecked, and the cold values can be much lower still, as Si₃N₄'s was at 100 K.", "at_300_k_w_per_m_k": 0.806, "along_x_y_and_z_at_300_k_w_per_m_k": [0.86, 0.768, 0.79], "by_temperature_w_per_m_k": {"100 K": 0.448, "150 K": 0.594, "200 K": 0.691, "250 K": 0.758, "300 K": 0.806, "400 K": 0.865, "500 K": 0.899, "600 K": 0.919}}, "dielectric_response": {"method": "Perturbation theory in r²SCAN+rVV10 by our DFT code, on a shifted 2×2×2 mesh, with the ions' part from the harmonic modes at Γ. One soft mode can dominate that part in a cell.", "known_error": "These weren't themselves checked against measurements. In 356 oxide cells both constants were a median 2% above those of a method in VASP, whose static constant erred by about 25% against measured oxides. That one was 1.6 to 1.8 times too high for five of nine films with much La or Zr, and only 0.4 to 0.6 of the four highest measured constants, those of Nb₂O₅, SrTa₂O₆, LaLuO₃ and a bismuth borate.", "electronic_dielectric_constant": 3.52, "static_dielectric_constant": 11.5, "mean_born_charges_e": {"Ga": 3.0, "Ge": 3.45, "O": -1.92, "Zn": 2.16}}, "run_times": ["r²SCAN+rVV10 relaxation, perturbation theory with a field and Allen–Feldman sums in our DFT code (103 atoms): 672 s on 16 vCPUs (AMD EPYC)."]}